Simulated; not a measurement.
{"material": "amorphous Zr₆₄Hf₃₆ oxide", "family": "amorphous high-κ oxides", "design": {"base": "Zr", "second": "Hf", "second_percent": 36, "third": null, "third_percent": 0, "fourth": null, "fourth_percent": 0, "nitrogen": 0}, "nominal_atomic_percent": {"Hf": 12.0, "O": 66.67, "Zr": 21.33}, "method": "The learned potential PET-MAD-S 1.6 cooled 6 melts of about 100 atoms (starting temperature 4000 to 4500 K) at 88 to 98 K/ps, with its pressure corrected to DFT's, to 45% of their starting temperature, and then to 300 K in a few ps. r²SCAN+rVV10 then relaxed each glass's atoms and volume at 0 K. Springs kept the hot anions from pairing. So fast a quench leaves more disorder than a real glass has, and the composition may really crystallise or unmix. VASP then calculated the cells in r²SCAN+rVV10 at one k-point, without spin. A cell counts as relaxed if no force is over 0.15 eV/Å. A learned potential proposes how the ions follow a strain or a field, and directions in which it slides are pinned. That can leave one cell's modulus a fifth too high. The moduli are Voigt's averages, an upper bound. Neighbours are counted within 1.32 times the cation's usual distance to its three nearest anions, and their means are over the cations. The mean bond length averages each kind of bond's median. The formation energy is from the elements' crystals and molecules, whose runs had their own cutoff and k-meshes, with no correction. The electrons' responses are plain r²SCAN's. The spectrum is of independent electrons on a finer mesh, with the empty bands raised by HSE06's shift. Tauc's line is fitted where α is 30,000 to 200,000 per cm, and no gap is given where it ends well below the cells' lowest transitions. The index is at 633 nm, from ε∞ in a finite field, with that spectrum's dispersion.", "check_against_measurements": {"summary": "Against measurements on dense films and bulk glasses of oxides and oxynitrides, this method's mean error, and its root-mean-square error in a change, were: density 1% low and 5% (45 cases); Young's modulus 18% low and 21% (29 cases); index 1% high and 3% (34 cases); dielectric constant κ 3% low and 37% (76 cases); Tauc gap 13% low and 23% (31 cases, and 1 with no value). Over amorphous materials of all sorts, they were 1% high and 2% for 50 bond lengths, and 1% high and 13% for 53 coordination numbers. No formation energy or thermal conductivity was compared.", "properties": {"density": {"bar": "met", "least_change_taken_as_resolved": "12%"}, "Young's modulus": {"bar": "missed, with an error in a change of 21% (23% among films), against a bar of 11% and 64% for predicting no change", "least_change_taken_as_resolved": "26%"}, "refractive index": {"bar": "missed, with an error in a change of 4.1% among films, against a bar of 3.5% and 19% for predicting no change", "least_change_taken_as_resolved": "7%"}, "dielectric constant κ": {"bar": "missed, with an error in a change of 37% (45% among films), against a bar of 15% and 90% for predicting no change", "least_change_taken_as_resolved": "57%"}, "Tauc gap": {"bar": "missed, with an error in a change of 23%, against a bar of 9% and 39% for predicting no change", "least_change_taken_as_resolved": "26%"}, "mean bond length": {"bar": "missed, with an error in a change of 2.7% among films, against a bar of 2% and 22% for predicting no change", "least_change_taken_as_resolved": "4%"}, "mean coordination number": {"bar": "missed, with an error in a change of 13% (15% among films), against a bar of 10% and 69% for predicting no change", "least_change_taken_as_resolved": "17%"}}}, "known_limit": "In the comparison with measurements, five of nine films with much La or Zr had a calculated κ of 1.6 to 1.8 times the measured one, though two of LaLuO₃ had a third too little. So a rise in κ that comes from adding either may not be real.", "density_g_per_cm3": {"mean": 6.924, "standard_error": 0.068, "cells": 6}, "youngs_modulus_gpa": {"mean": 141.322, "standard_error": 6.193, "cells": 5}, "refractive_index": {"mean": 2.157, "standard_error": 0.017, "cells": 4}, "static_dielectric_constant": {"mean": 21.752, "standard_error": 0.991, "cells": 4}, "tauc_gap_ev": {"mean": 5.037, "standard_error": 0.086, "cells": 4}, "mean_coordination": {"mean": 6.525, "standard_error": 0.041, "cells": 6}, "mean_bond_length_angstrom": {"mean": 2.123, "standard_error": 0.004, "cells": 6}, "formation_energy_ev_per_atom": {"mean": -3.679, "standard_error": 0.008, "cells": 6}, "reuss_lower_bound_on_youngs_modulus_gpa": 126.466, "neighbours": {"Hf": {"O": {"number": 6.486, "median_distance_angstrom": 2.105}}, "O": {"Hf": {"number": 1.168, "median_distance_angstrom": 2.105}, "Zr": {"number": 2.095, "median_distance_angstrom": 2.134}}, "Zr": {"O": {"number": 6.547, "median_distance_angstrom": 2.134}}}, "spectrum": {"note": "Near and below the gap it includes the defect states that so fast a quench leaves.", "photon_energy_ev": [4.0, 4.5, 5.0, 5.5, 6.0, 6.5, 7.0, 7.5, 8.0], "epsilon_2": [0.0, 0.002, 0.06, 0.326, 1.218, 2.634, 4.23, 5.354, 5.771]}, "notes_on_the_results": {"remarks": ["Cell 5 gave no elastic constants. They came out unstable, which this method's noise can cause.", "HSE06's highest filled and lowest empty levels at Γ, which may be a defect's, lie 4.62, 4.92, 4.24, 4.94 eV apart in the cells. It puts the six levels on each side of the gap 1.12 eV further apart, on average, than r²SCAN does.", "Tauc's line is fitted to the cells' mean r²SCAN spectrum of independent electrons, raised by that much, where α is 30,000 to 200,000 cm⁻¹. α first reaches 10,000 cm⁻¹ at 5.15 eV and 100,000 cm⁻¹ at 5.90 eV.", "The cells' own indices are 2.198, 2.117, 2.166, 2.148, and those cells' mean density is 6.905 g/cm³."]}, "run_times": ["melt and quench on the learned potential PET-MAD-S 1.6 (with VASP's single points, to correct its pressure), 6 runs (99 to 102 atoms): 7,569 to 9,077 s each on 4 vCPUs (AMD EPYC).", "r²SCAN+rVV10 relaxation in VASP, 6 runs (99 to 102 atoms): 286 to 651 s each on 16 vCPUs (AMD EPYC, Intel Xeon).", "r²SCAN response to a field in VASP, 4 runs (99 to 102 atoms): 992 to 2,380 s each on 16 vCPUs (AMD EPYC, Intel Xeon).", "r²SCAN+rVV10 force constants in VASP, 4 runs (99 to 102 atoms): 413 to 962 s each on 16 vCPUs (AMD EPYC, Intel Xeon).", "r²SCAN+rVV10 elastic constants in VASP, 5 runs (99 to 102 atoms): 811 to 1,618 s each on 16 vCPUs (AMD EPYC, Intel Xeon).", "HSE06 levels in VASP, 4 runs (99 to 102 atoms): 252 to 355 s each on 16 vCPUs (AMD EPYC).", "r²SCAN optical spectrum in VASP, 4 runs (99 to 102 atoms): 704 to 1,139 s each on 16 vCPUs (AMD EPYC, Intel Xeon).", "r²SCAN+rVV10 elastic constants in VASP, with no result: 866 s on 16 vCPUs (Intel Xeon)."]}